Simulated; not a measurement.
{"formula": "KCo2Cr3S8", "space_group": "C2/m", "property": "band gap", "method": {"name": "HSE06, without phonons or spin–orbit coupling", "program": "dft", "known_error": "In our tests on 44 magnetic insulators of 3d metals, HSE06 missed the measured gap, mostly an edge of absorption, by 0.7 eV on average, and was usually too wide."}, "notes": ["Whether the gap is direct is judged in the zone of the magnetic cell, which is twice as large as the crystal's primitive cell and folds its bands.", "If this gap lies between the filled and the empty d levels of Co, HSE06 may overstate it, since in pyrite it sets such levels over 1 eV farther apart than GW does (Zhang and Jiang, 2021, Front. Chem. 9, 747972).", "HSE06 can open a false gap in a magnetic chalcogenide, pnictide or intermetallic compound of V, Cr, Fe, Co or Ni that is really a metal, or make a real gap far too wide: in one of our tests three times the measured one.", "The remaining notes are on the crystal's structure and ground state.", "r²SCAN can choose the wrong magnetic order, or give one to a crystal that really has none."], "caution": "The crystal's structure or ground state is in some doubt; see the notes after the results.", "structure": {"cell": {"a": 17.839, "b": 3.385, "c": 8.34, "beta": 105.09}, "sites": [["K", "2a", 0, 0, 0], ["Co", "4i", 0.2057, 0, 0.8321], ["Cr", "2d", 0, 0.5, 0.5], ["Cr", "4i", 0.1579, 0, 0.4761], ["S", "4i", 0.0785, 0, 0.6625], ["S", "4i", 0.2608, 0, 0.3357], ["S", "4i", 0.32, 0, 0.0145], ["S", "4i", 0.4158, 0, 0.6836]], "relaxed_in": "r²SCAN", "starting_structure": "a calculated one, made by putting other elements into a structure from the Materials Project or the Crystallography Open Database and relaxing it with the learned potential PET-OMat"}, "values": {"band_gap_eV": 1.68, "gap_type": "indirect", "least_direct_gap_eV": 1.99}, "ground_state": {"method": "r²SCAN", "program": "dft", "energy_above_hull_meV_per_atom": 26, "band_gap_eV": 0.98, "magnetic_order": "antiferromagnetic"}, "notes_on_the_results": {"notes": ["The remaining notes are on the crystal's structure and ground state.", "In its magnetic order, a distortion shifts atoms by up to 0.05 Å, which is averaged out in the structure that is given."]}, "run_times": {"this_property": ["HSE06 single point with band energies (28 atoms, 18 k-points, bands at 10 k-points, spin-polarised): 5.3 min on 16 vCPUs (Intel Xeon)."]}}